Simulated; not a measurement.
{"step": "cyclo[C(CHC)CCCHCH]* → cyclo[CCCCHCH]* + CHC*", "covered_by": "O*, 12 in the cell, or 8.9 a nm²", "face": "Ru(10-15)", "about": "Part of a network of reactions for the thermal atomic layer deposition of Ru on itself. The slab was cut from the crystal at rev-vdW-DF2's lattice (a = 2.711, c = 4.276 Å), and is 7.2 Å thick, with its lowest 50% of atoms held. It has narrow (0001) terraces, between steps of both close-packed sorts. In rev-vdW-DF2's tests of this slab with Cl, CO and an adatom, a finer k-mesh than the energies' moved an energy of adsorption by up to 0.01 eV (0.6%), a wider cell (where the site was the same) by 0.01 eV (0.6%), and more held layers by 0.13 eV (7.0%), where the percentages are of those energies' mean size.", "method": "Plane-wave PAW DFT in our DFT code. rev-vdW-DF2 made the structures and vibrations, from starts that learned potentials proposed, and r²SCAN+rVV10, optB88-vdW and RPBE are single points on those structures. optB88-vdW is close kin to rev-vdW-DF2, so their agreement shows little. RPBE has no dispersion, so it binds large fragments too weakly, to the slab and to each other. A star marks what is adsorbed. Energies are electronic, with no zero-point energy unless they say so. PET-MAD ran with D3 dispersion. The slab is Ru80, with its lowest 40 atoms held, in a cell of 1.35 nm² by 22.5 Å, with a dipole correction. Its k-mesh is 2×2 shifted for structures and 3×3 for energies, which are extrapolated from a Gaussian smearing of 0.2 eV. Each energy had a search for lower electronic states. rev-vdW-DF2's also tested for a magnet, and the other methods have spin only where it found one. In a bond or a structure the slab's atoms are marked (s) and the layer's (l), and z is from the slab's highest atom under the layer alone. Atoms count as bonded within 1.22 times the sum of their covalent radii plus 0.1 Å, and hollows of different stacking aren't told apart. Wavenumbers are with the slab held still, so by the reduced mass the stretch of a bond to one of its atoms is too low, by up to about half where that atom is much the lighter. The layer is held still too, so the stretch of a heavy atom's bond to one of its light atoms can be several times too low. The layer's copies are spectators, and whatever the equation names is added to them. Every structure has that same count, which stay whole on the slab but are arranged anew, and its energy is taken against the layer alone, as its own search arranged it, which needn't be the lowest way. What is added can squeeze the spectators into the rest of a small cell, which can cost more than on a wide face at this coverage. Only a metal atom that is added, bare or in a complex, may bond to spectators, and not if one of its ligands is their like. Any other bond to one counts as another species, and so as another step. Whether such a layer would form, or last at a process's temperature, isn't tested here. Each reactant and product is at its lowest found, in a cell of its own with the whole layer.", "the_layer_alone_in_rev-vdW-DF2": {"copies_by_their_bonds": {"O to 3 Ru": 8, "O to 2 Ru": 4}}, "search": "The learned potential PET-MAD began 18 scans and 40 guesses with the bonds half made, tried tops in 80 further arrangements of the spectators, and refined the lowest. DFT tried 3 of its lowest paths, and a lower one may exist. Moves between sites, of the spectators too, are taken to be faster than the step.", "known_errors": ["Against 15 barriers of small molecules on Ru, Rh, Ir and NiAl, derived from measurements (three are those of functionals that match molecular beams, one of them RPBE), the mean absolute error was 0.41 eV (46% of the mean size) in rev-vdW-DF2, 0.50 (55%) in r²SCAN+rVV10, 0.35 (39%) in optB88-vdW and 0.16 (18%) in RPBE. On average rev-vdW-DF2 put the 7 from the gas 0.56 eV (77%) too low, the 5 splittings on the surface 0.29 eV (31%) too low and the 3 recombinations 0.28 eV (22%) too high. In rev-vdW-DF2, 29 differences between them of over 0.2 eV (0.87 on average) were 58% off, and 86% had the right sign. So rev-vdW-DF2 missed our pass mark (0.2 eV and 25%, with differences under 50% off and 85% right in sign). RPBE met it. Trends between faces are barely tested. No measured case had a halogen, a precursor or a large ligand, or was on Mo or a silicide.", "That check is of clean faces. Among spectators only two values were checked, water's binding among O on Ru and CO's barrier to burning among O on Rh (with 0.44 of a layer, against the measured 0.5), and the mean absolute error was 0.18 eV (20% of the mean size) in rev-vdW-DF2, 0.33 (37%) in r²SCAN+rVV10, 0.18 (21%) in optB88-vdW and 0.27 (30%) in RPBE. These are too few for a pass.", "A lower arrangement may exist. A fragment that is no step's reactant has seldom had such a start.", "Of 161 random states and tops on covered faces, a search twice as long from another seed found one lower by over 0.1 eV for 29 (18%), by 1.12 eV at most, and only a higher one for 25. It found one for 1 of the 2 that had none.", "In 14 random cases with no spin in the narrower cells, VASP's r²SCAN+rVV10 gave the saddles' heights over their two ends within 0.008 eV of this program's on average (1.0% of their mean size), and 0.04 eV at worst."], "outcome": "The top is a saddle that was converged on DFT's forces, with a negative curvature along its mode. DFT relaxations from its two sides gave the structures before and after it. Those could stop at 0.05 eV/Å, so either may be a shelf and no true minimum.", "top_above_the_reactants_eV": {"covered": {"rev-vdW-DF2": 1.5, "r²SCAN+rVV10": 1.57, "optB88-vdW": 1.52, "RPBE": 1.48, "range": "0.09 eV, 6% of their mean size (0.07 eV without RPBE)"}, "clean": {"rev-vdW-DF2": 1.14, "r²SCAN+rVV10": 1.21, "optB88-vdW": 1.17, "RPBE": 1.13}}, "top_above_the_products_eV": {"covered": {"rev-vdW-DF2": 0.65, "r²SCAN+rVV10": 0.56, "optB88-vdW": 0.78, "RPBE": 0.88, "range": "0.32 eV, 45% of their mean size (0.22 eV without RPBE)"}, "clean": {"rev-vdW-DF2": 1.04, "r²SCAN+rVV10": 1.19, "optB88-vdW": 1.03, "RPBE": 1.1}}, "reaction_energy_eV": {"covered": {"rev-vdW-DF2": 0.85, "r²SCAN+rVV10": 1.01, "optB88-vdW": 0.74, "RPBE": 0.6, "range": "0.41 eV, 51% of their mean size (0.27 eV without RPBE)", "signs": "agree"}, "clean": {"rev-vdW-DF2": 0.1, "r²SCAN+rVV10": 0.02, "optB88-vdW": 0.14, "RPBE": 0.03}}, "rise_of_the_top_from_the_clean_face_eV": {"rev-vdW-DF2": 2.18, "r²SCAN+rVV10": 2.35, "optB88-vdW": 2.12, "RPBE": 2.33, "range": "0.23 eV, 10% of their mean size (0.23 eV without RPBE)", "signs": "agree"}, "rates": {"about": "By transition-state theory, at kT/h over the highest in free energy of the top and the two sides, with no tunnelling, diffusion or count of equivalent paths. Where two fragments meet, a constant is per site, and is to be multiplied by both coverages. The adsorbate's atoms vibrate harmonically on a rigid slab, with imaginary modes and those under 50 cm⁻¹ raised to that, which understates the entropy of what is loosely bound. They leave out the layer's own vibrations and the entropy of its arrangements.", "°C": [200, 300, 400], "forward": {"rev-vdW-DF2_zero_point_change_to_the_top_eV": -0.1, "rev-vdW-DF2_prefactor_over_the_top_at_300_°C_per_s": "1.2e+13", "log10_rate_constant_per_s": {"rev-vdW-DF2": [-2.0, 0.7, 2.6], "r²SCAN+rVV10": [-2.7, 0.1, 2.1], "optB88-vdW": [-2.1, 0.6, 2.5], "RPBE": [-1.7, 0.9, 2.8], "range": [1.0, 0.8, 0.7], "range_without_RPBE": [0.7, 0.6, 0.5]}}, "backward": {"rev-vdW-DF2_zero_point_change_to_the_top_eV": -0.01, "rev-vdW-DF2_prefactor_over_the_top_at_300_°C_per_s": "1.5e+12", "log10_rate_constant_per_s": {"rev-vdW-DF2": [5.4, 6.5, 7.4], "r²SCAN+rVV10": [6.3, 7.3, 8.0], "optB88-vdW": [4.0, 5.4, 6.4], "RPBE": [3.0, 4.6, 5.7], "range": [3.3, 2.7, 2.3], "range_without_RPBE": [2.3, 1.9, 1.6]}}}, "in_rev-vdW-DF2": {"apart": {"cyclo[C(CHC)CCCHCH]*": "C to 3 Ru (×2); C to 1 Ru (×4); C to 2 Ru", "cyclo[CCCCHCH]*": "C to 3 Ru; C to 2 Ru; C to 1 Ru", "CHC*": "C to 4 Ru; C to 2 Ru"}, "along_the_path": {"before": {"eV_against_the_top_on_the_structures_mesh": -1.48, "parting_C2–C4_Å": 1.44, "bonded": "C to 3 Ru (×2); C to 1 Ru (×4); C to 2 Ru"}, "top": {"eV_against_the_top_on_the_structures_mesh": 0.0, "parting_C2–C4_Å": 2.06, "bonded": "C to 3 Ru (×2); C to 1 Ru (×3); C to 2 Ru (×2)"}, "after": {"eV_against_the_top_on_the_structures_mesh": -0.45, "parting_C2–C4_Å": 2.68, "bonded": "C to 3 Ru (×2); C to 2 Ru (×3); C to 1 Ru (×2)"}}, "at_the_top": {"bonds_to_the_slab_Å": {"C1–Ru(s)": [1.99, 2.07, 2.11], "C2–Ru(s)": [2.09], "C4–Ru(s)": [2.06, 2.3], "C5–Ru(s)": [2.08, 2.16, 2.31], "C6–Ru(s)": [2.09, 2.18], "C7–Ru(s)": [2.31], "C9–Ru(s)": [2.19]}, "own_bonds_Å": {"C1–C2": 1.4, "C4–C5": 1.47, "C5–C6": 1.48, "C6–C7": 1.46, "C4–C9": 1.45, "C7–C9": 1.44}, "bader_charge_e": -1.28, "bader_charges_e": {"C1": -0.45, "C2": -0.2, "C4": -0.2, "C5": -0.36, "C6": -0.24, "C7": -0.07, "C9": -0.09}, "work_function_eV": {"the_layer_alone": 6.38, "with_it": 5.83}, "wavenumbers_cm-1": "475i 187 230 287 322 358 390 401 425 458 512 536 554 725 781 796 811 875 929 988 1017 1035 1101 1147 1216 1273 1293 3048 3097 3129", "to_the_nearest_spectators_Å": ["C2–O(l) 2.73", "C5–O(l) 2.98", "C7–O(l) 2.99"], "structure_Å": "C1 0.00 0.00 -0.11; C2 0.91 0.42 0.87; H3 0.94 0.12 1.93; C4 0.80 2.47 0.87; C5 -0.34 2.87 0.04; C6 -0.68 4.26 0.39; C7 0.21 4.63 1.48; H8 0.15 5.57 2.03; C9 1.04 3.52 1.86; H10 1.68 3.45 2.73; Ru(s) 0.19 1.41 -1.67; Ru(s) 0.52 -1.33 -1.61; Ru(s) -1.83 -0.27 -0.84; Ru(s) 2.36 1.55 -0.10; Ru(s) 1.96 4.26 0.01; Ru(s) -0.08 4.12 -1.70; Ru(s) -2.21 2.45 -0.78; Ru(s) -2.23 5.14 -0.72; O(l) 3.64 0.40 0.89; O(l) -3.09 2.36 1.10; O(l) 2.90 5.76 0.85"}}, "run_times": ["a search for a fragment's layers with the learned potential PET-MAD (112 atoms): 3,385 s on 16 vCPUs (AMD EPYC).", "anneals by molecular dynamics, and relaxations with a learned potential, and not DFT (92 atoms): 122 s on one shared H100.", "relaxations with a learned potential, and not DFT (92 atoms): 2 s on one shared H100.", "rev-vdW-DF2 relaxation of a slab in our DFT code, 5 runs (92 atoms): 61 to 164 s each on 16 vCPUs (AMD EPYC, Intel Xeon).", "rev-vdW-DF2 single point on a slab in our DFT code, with a search for lower electronic states, 3 runs (92 to 102 atoms): 49 to 625 s each on 16 vCPUs (AMD EPYC, Intel Xeon).", "a search for a fragment's poses with the learned potential PET-MAD (90 atoms): 652 s on 16 vCPUs (AMD EPYC).", "a search for a step's saddles with the learned potential PET-MAD, 2 runs (90 to 102 atoms): 762 to 1,129 s each on 16 vCPUs (AMD EPYC, Intel Xeon).", "a search for a fragment's poses among spectators with the learned potential PET-MAD (102 atoms): 443 s on 16 vCPUs (Intel Xeon).", "rev-vdW-DF2 search for a saddle and its ends in our DFT code, with the learned potential PET-MAD choosing the steps (102 atoms): 1,416 s on 16 vCPUs (AMD EPYC).", "r²SCAN+rVV10 single point on a slab in our DFT code, with a search for lower electronic states, 2 runs (92 to 102 atoms): 201 to 301 s each on 16 vCPUs (AMD EPYC).", "optB88-vdW single point on a slab in our DFT code, with a search for lower electronic states, 2 runs (92 to 102 atoms): 114 to 163 s each on 16 vCPUs (AMD EPYC, Intel Xeon).", "RPBE single point on a slab in our DFT code, with a search for lower electronic states, 2 runs (92 to 102 atoms): 57 to 83 s each on 16 vCPUs (AMD EPYC).", "rev-vdW-DF2 force constants of an adsorbate by finite differences in our DFT code, 2 runs (102 atoms): 613 to 2,077 s each on 16 vCPUs (AMD EPYC, Intel Xeon)."]}